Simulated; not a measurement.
{"formula": "RbLiO", "space_group": "Pnma", "property": "spin–orbit splittings at the band edges", "method": {"name": "r²SCAN with spin–orbit coupling", "program": "dft", "known_error": "In our tests on 11 semiconductors with no atom heavier than tellurium, r²SCAN's split-off energies were typically 5% under the measured ones (in Carrier and Wei, arXiv:cond-mat/0403409), while its gaps are usually too narrow, and its spin splittings have had only one test against measurement (Sakano et al., arXiv:1205.3005)."}, "notes": ["The bands, and so the gap, were made self-consistent with spin–orbit coupling, with no atom moved.", "The crystal has an inversion, which with time reversal keeps every level twofold, so no band's spins are split.", "Coordinates of k are in the reciprocal axes of the conventional cell.", "The remaining notes are on the crystal's structure and ground state.", "The gap in r²SCAN is typically 20 to 30% too narrow, by our tests."], "values": {"r²SCAN_gap_without_the_coupling_eV": 3.0, "r²SCAN_gap_with_the_coupling_eV": 3.0, "valence_top_at": "near k = (0.33, 0, 0.33)", "conduction_bottom_at": "Γ", "valence_spin_splitting_meV": 0, "valence_spin_splitting_coefficient_α_eV_Å": 0, "conduction_spin_splitting_meV": 0, "conduction_spin_splitting_coefficient_α_eV_Å": 0}, "structure": {"cell": {"a": 6.525, "b": 3.494, "c": 8.88}, "sites": [["Rb", "4c", 0.0027, 0.25, 0.1789], ["Li", "4c", 0.3977, 0.25, 0.0023], ["O", "4c", 0.187, 0.25, 0.5478]], "relaxed_in": "r²SCAN", "starting_structure": "a measured one from the Crystallography Open Database"}, "ground_state": {"method": "r²SCAN", "program": "dft", "energy_above_hull_meV_per_atom": 0, "magnetic_order": "none"}, "notes_on_the_results": {"notes": ["Without the coupling, neither edge is a threefold level that lies clear of the other bands, so no split-off energy is given."]}, "run_times": {"this_property": ["r²SCAN+SOC single point with band energies (12 atoms, 48 k-points, with a search for the band edges over many further k-points): 10 s on 16 vCPUs (AMD EPYC)."]}}